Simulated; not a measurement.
{"formula": "CaGeN2", "space_group": "I-42d", "property": "surface energy and band edges", "of": {"face": "(1 0 1)", "termination": "half a plane of N, with Ca at 0.54 Å beneath it as cut"}, "method": {"name": "r²SCAN on a slab, with HSE06 for the band edges that are marked so", "program": "dft", "known_error": "In our tests on ten faces, ionisation energies were on average 0.4 eV off in HSE06 and 0.8 in r²SCAN, and up to 1.1 and 1.7 too low (MgO), and seven faces' affinities 0.3 and 0.4 eV off on average, and up to 0.9 and 1.2; the surface energy is untested."}, "notes": ["The band edges are the crystal's own, and leave out the face's states in the gap.", "The cut leaves half of one plane on each side, and a face that ends in a whole plane can have very different values.", "The slab is bare and stoichiometric. A learned potential (PET-OMat) chose its cut and starting positions, from which r²SCAN relaxed it, with its middle held. A reconstruction may have been missed.", "The remaining notes are on the crystal's structure and ground state.", "A real form can lie above another if it is made at high pressure or temperature. DFT can also misrank two forms, as r²SCAN puts rutile above anatase, and hcp Co above bcc.", "The gap in r²SCAN is typically 20 to 30% too narrow, by our tests."], "caution": "Some of these results are doubtful; see the notes after them.", "values": {"surface_energy_J_per_m2": 1.63, "ionisation_energy_eV": 3.51, "electron_affinity_eV": 0.17, "ionisation_energy_hse06_eV": 3.95, "electron_affinity_hse06_eV": -0.08, "gap_at_face_eV": 1.48, "filled_surface_states_above_valence_top_eV": 0.42, "empty_surface_states_below_conduction_bottom_eV": 1.45, "tensile_surface_stress_averaged_over_directions_N_per_m": 0.2, "outer_atoms_move_out_from_slab_middle_A": {"N": -0.04}}, "structure": {"cell": {"a": 5.419, "c": 7.157}, "sites": [["Ca", "4a", 0, 0, 0], ["Ge", "4b", 0, 0, 0.5], ["N", "8d", 0.3295, 0.25, 0.125]], "relaxed_in": "r²SCAN", "starting_structure": "a calculated one from the Materials Project", "slab": {"atoms": 80, "thickness_A": 21.6, "surface_cell": {"a": 5.42, "b": 8.98, "gamma": 90.0}}}, "ground_state": {"method": "r²SCAN", "program": "dft", "energy_above_hull_meV_per_atom": 7, "magnetic_order": "none"}, "notes_on_the_results": {"notes": ["The face's states suggest that broken Ge–N bonds are left dangling, and a face that rebonds can have a far lower energy and other band edges.", "The cut breaks 12.3 Ca–N (2.41 Å) and 4.1 Ge–N (1.87 Å) bonds per nm², besides 12.3 Ca–N (3.15 Å) contacts, for the two new faces together.", "The remaining notes are on the crystal's structure and ground state.", "The crystal lies 7 meV per atom above another structure of this formula, one from our own calculations in space group Pca2_1."]}, "run_times": {"this_property": ["The learned potential PET-OMat, first guess at the structure, which DFT may not use (8 atoms): 10 s on 4 vCPUs (AMD EPYC).", "The learned potential PET-OMat, screening and relaxations of candidate slabs, 3 runs (at most 128 atoms): from 74 s (1 face) to 7.7 min (13 faces) on 16 vCPUs, summing to 10 min.", "r²SCAN relaxation in a fixed cell, 6 runs (cell with vacuum): from 25 s (32 atoms, 9 k-points, 8 steps) to 83 s (48 atoms, 20 k-points, 11 steps) on 16 vCPUs, summing to 4.5 min.", "r²SCAN single point, 7 runs: from 7 s (8 atoms, 112 k-points) to 47 s (48 atoms, 6 k-points, cell with vacuum) on 4 vCPUs, summing to 2.9 min.", "r²SCAN single point, 5 runs (cell with vacuum): from 23 s (40 atoms, 16 k-points) to 50 s (80 atoms, 12 k-points) on 16 vCPUs, summing to 2.7 min.", "r²SCAN single point with band energies, 3 runs (cell with vacuum): from 60 s (40 atoms, 16 k-points, bands at 38 k-points) to 2.3 min (80 atoms, 12 k-points, bands at 22 k-points) on 16 vCPUs (AMD EPYC), summing to 5.0 min.", "r²SCAN single point with band energies (8 atoms, 75 k-points, bands at 1 k-point): 6 s on 4 vCPUs (AMD EPYC).", "HSE06 single point with band energies (8 atoms, 75 k-points, bands at 1 k-point): 14 s on 16 vCPUs (Intel Xeon).", "HSE06 single point, 3 runs (cell with vacuum): from 2.4 min (24 atoms, 9 k-points) to 21 min (48 atoms, 6 k-points) on 16 vCPUs (AMD EPYC), summing to 29 min.", "Together these used 14 vCPU-hours.", "These runs were for 3 cuts of its faces together."]}}